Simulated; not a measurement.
{"formula": "MgRhIrO6", "space_group": "P-31c", "property": "orbital make-up of the electronic states", "method": {"name": "r²SCAN, with Löwdin's projections of the states", "program": "our DFT code", "known_error": "In our tests on 61 crystals, our DFT code and VASP agreed within 0.05 eV on a centre and 1 point on a share nine times in ten, but another choice of orbitals often changes a share by 10 to 60% of itself, and typically moves a centre by 0.1 eV, or by 0.3 for an early metal's d and 0.7 for a metal's p."}, "notes": ["Our DFT code projects the states on free atoms' orbitals, made orthogonal by Löwdin's method, and our own script averages over energy, so counts and shares are approximate.", "A shell's centre is the mean energy of the middle 80% of its filled states, over all its element's atoms, and its marks are the means around their 10% and 90% points. Its count includes its share of the bonds, so a formally empty shell has one too.", "What a shell has below the lowest energy that is counted, as in the 2s bands of N, O and F, is left out, so its count can be short.", "Energies are from the Fermi level, and states are counted down to −12 eV. A shell may have gaps between its marks, so its centre is a mean and needn't be a level. Weight in a distant band can pull a mark far out, and the centre too.", "Densities of states are of both spins, and are converged to about 5%, except beside narrow peaks and in dips. Those at the Fermi level are averaged over about 0.1 eV, so beside a steep edge they take in its tail.", "The rest of the states lies in shells that aren't named, such as most elements' outer s, or in no orbital, as between the atoms. Most metals' empty p shells aren't projected on, so their neighbours' counts and shares take in part of that weight.", "These states are calculated without spin–orbit coupling, which would split Ir 5d.", "The remaining notes are on the crystal's structure and ground state.", "Without a U, r²SCAN can turn an insulating oxide or halide with moments into a metal.", "The magnetic orders were compared without spin–orbit coupling, which is strong on Rh and Ir, and can change which is lowest.", "r²SCAN can give a metal moments that are too large, or that the real one lacks, and can choose the wrong order."], "values": {"filled_shells": {"Rh 4d": {"electrons_per_atom": 6.9, "centre_eV": -3.39, "lower_mark_eV": -7.1, "upper_mark_eV": -0.5}, "Ir 5d": {"electrons_per_atom": 6.2, "centre_eV": -4.8, "lower_mark_eV": -7.5, "upper_mark_eV": -0.6}, "O 2p": {"electrons_per_atom": 4.9, "centre_eV": -3.92, "lower_mark_eV": -7.1, "upper_mark_eV": -1.1}}, "states_at_the_fermi_level_per_eV_per_atom": 0.53, "mean_states_per_eV_per_atom_in_ranges_from_the_fermi_level": {"−1.5 to 0 eV": 0.53, "−0.3 to 0 eV": 0.65, "0 to 0.3 eV": 0.45, "0 to 1.5 eV": 0.3}, "shares_at_the_fermi_level_percent": {"O 2p": 54, "Rh 4d": 22, "Ir 5d": 21, "the rest": 2}, "states_at_the_fermi_level_per_eV_per_atom_of_its_element": {"Rh 4d": 1.06, "Ir 5d": 1.01, "O 2p": 0.43}}, "structure": {"cell": {"a": 5.013, "c": 8.417}, "sites": [["Mg", "2c", "1/3", "2/3", 0.25], ["Rh", "2b", 0, 0, 0], ["Ir", "2d", "2/3", "1/3", 0.25], ["O", "12i", 0.0116, 0.3425, 0.6243]], "relaxed_in": "r²SCAN", "starting_structure": "a calculated one from the Alexandria database"}, "ground_state": {"method": "r²SCAN", "program": "our DFT code", "energy_above_hull_meV_per_atom": 109, "magnetic_order": "ferromagnetic"}, "notes_on_the_results": {"notes": ["Within 1.5 eV of the Fermi level the density of states, per eV and atom and averaged over about 0.1 eV, is highest (0.68) at −0.15 eV. Unaveraged, it is under 0.002, as in a gap or a very light band, from about +1.23 to +1.68 eV."]}, "run_times": {"this_property": ["Our DFT code, r²SCAN single point with density of states (18 atoms, 320 k-points, 1,800-point k-mesh for the density of states, spin-polarised): 58 s on 16 vCPUs (Intel Xeon)."]}}